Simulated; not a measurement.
{"formula": "Pb4O(BO3)(PO4)", "space_group": "P2_1/c", "property": "point defect", "of": {"defect": "B vacancy"}, "method": {"name": "DD-RSH-CAM supercell at one k-point, with the atoms held where r²SCAN left them after a search in PBEsol, and corrected for its size", "program": "VASP 6.6.1, with our DFT code for the band gap and the permittivities, and pydefect 0.10.1 for the correction"}, "notes": ["Charges from +3 to −3 were calculated, in a supercell of 112 atoms whose images lie 12.4 Å apart. There, at one mean-value k-point, away from Γ, VASP relaxed 48 defect structures with PBEsol, and then, with r²SCAN, the best at each charge that the defect held. A relaxation stops, often at its first step in the second functional, once it is predicted to gain under 4 meV more in the first or 8 meV in the second, and that gain is counted. One that runs out of steps may have up to 50 meV left. The size correction (after Kumagai and Oba) uses a static permittivity of 20 to 33 by axis.", "VASP then ran DD-RSH-CAM on seven of the defect's structures and on the perfect cell, with the atoms held. Those are the states that were stable in r²SCAN or might become so, and the hybrid hasn't tested any other charge. The valence-band top is the perfect cell's highest level, moved by r²SCAN's step from its k-point to the true top, and the gap of 4.8 eV is DD-RSH-CAM's by our DFT code. These values leave out spin–orbit coupling, which narrows the ground state's gap by 0.23 eV. DD-RSH-CAM's share of exact exchange falls from 100% at short range to 22% at long range, which is the inverse of the crystal's electronic permittivity, and is half way between at 0.4 Å.", "At the higher charges, the vacancy's holes can bond the anions around it in many ways. So further starting structures brought those anions together, or moved one towards the empty site. The most promising new structures, if any, were also relaxed in r²SCAN, and count where it finds them clearly lower. A still lower one isn't ruled out.", "Only the nearest neighbours are listed, so longer bonds may be left out.", "In our tests on nine oxides of Zn, Cd or main-group metals, DD-RSH-CAM's gap was always wider than the measured one, by 0.7 eV on average. So this gap may be too wide, and levels may lie nearer one edge or both than is given.", "The remaining notes are on the crystal's structure and ground state.", "The gap in r²SCAN is typically 20 to 30% too narrow, by our tests.", "With spin–orbit coupling a gap in r²SCAN is usually too narrow, so it needn't be nearer the real one than the gap without."], "caution": "Some of these results are doubtful; see the notes after them.", "values": {"host_band_gap_eV": 4.81, "stable_charges": null, "transition_levels": [{"charges": "+2/+1", "above_valence_band_eV": null, "below_conduction_band_eV": null}, {"charges": "+1/-3", "above_valence_band_eV": 2.15, "below_conduction_band_eV": 2.66}]}, "structure": {"cell": {"a": 10.202, "b": 7.029, "c": 13.004, "beta": 112.93}, "sites": [["Pb", "4e", 0.0465, 0.1966, 0.4247], ["Pb", "4e", 0.2594, 0.0086, 0.7938], ["Pb", "4e", 0.2724, 0.5085, 0.7688], ["Pb", "4e", 0.3662, 0.7278, 0.0674], ["B", "4e", 0.0398, 0.7396, 0.3585], ["P", "4e", 0.3974, 0.2503, 0.1031], ["O", "4e", 0.0251, 0.126, 0.5983], ["O", "4e", 0.0347, 0.0973, 0.2123], ["O", "4e", 0.1851, 0.7484, 0.8859], ["O", "4e", 0.2098, 0.7202, 0.1639], ["O", "4e", 0.2941, 0.0821, 0.0917], ["O", "4e", 0.3242, 0.1093, 0.5055], ["O", "4e", 0.4323, 0.1417, 0.7141], ["O", "4e", 0.4627, 0.6767, 0.4022]], "relaxed_in": "r²SCAN", "starting_structure": "a measured one from the Crystallography Open Database"}, "ground_state": {"method": "r²SCAN", "program": "our DFT code", "energy_above_hull_meV_per_atom": 0, "magnetic_order": "none"}, "notes_on_the_results": {"notes": ["The study in r²SCAN has these doubts. A separate search, for the crystal's doping limits, found this defect lower, with a formation energy at the valence-band top of 0.19 eV at a charge of +4. So which charges are stable isn't settled, nor is any level or energy that this undercuts. The hybrid ran only on its structures, so a level beside a charge of +4, +3 and +2 isn't settled here either.", "As the Fermi level rises through the gap, the defect's charge seems to go from +2 to +1, then −3. (+2/+1) isn't settled, and came out 1.56 eV above the valence-band top and 3.25 eV below the conduction-band bottom. (+1/−3) lies 2.15 eV above the valence-band top and 2.66 eV below the conduction-band bottom. It takes more than one electron at once (negative U), and there the charge 0 lies 0.03 eV higher, −1 lies 0.08 eV higher and −2 lies 0.58 eV higher.", "Counting from the valence-band top, the study from r²SCAN's energies, in HSE06's gap of 3.9 eV, has (+3/+2) at 0.16 eV; (+2/+1) at 0.90 eV; (+1/−1) at 1.39 eV; (−1/−3) at 1.42 eV. That puts (+3/+2) 3.75 eV, (+2/+1) 3.01 eV, (+1/−1) 2.52 eV and (−1/−3) 2.49 eV below HSE06's conduction-band bottom. Not all of that study's levels are settled.", "At a charge of −3, one O atom nearby moves 1.2 Å away from the site, and then has 1 B at 1.52 Å. At a charge of +1, one O atom nearby moves 1.3 Å, into the empty site, and then has 2 O at 1.45 Å. At a charge of +2, with one unpaired electron and 95% of the atoms' spin on three O, one O atom nearby moves 1.2 Å, into the empty site, and then has 2 O at 1.36 Å.", "At a charge of +2, DD-RSH-CAM leaves a force of 1.8 eV/Å, net of any in the perfect cell, on an atom, so that state might gain up to some tenths of an eV by relaxing.", "In r²SCAN another spin lay about as low at a charge of +3. The hybrid wasn't run with that spin, so such a charge may be more stable than it seems here.", "The remaining notes are on the crystal's structure and ground state.", "The ground state's band edges weren't searched for again with spin–orbit coupling, so its gap with that may be too wide."], "on_the_method": {"known_error": "This sort of defect wasn't checked systematically, but donors' levels deeper than 0.1 eV were 0.4 eV from measured ones on average, and anion vacancies' 0.2 eV."}}, "run_times": {"this_property": ["Our DFT code, r²SCAN DFPT permittivity and Born charges with their ground state (56 atoms, 12 k-points, further k-points of its own for the field's response): 81 s on 16 vCPUs (Intel Xeon).", "Our DFT code, RPA@r²SCAN dielectric matrix at one q-point with its ground state (56 atoms, 2 k-points, 3,583 empty bands, 100 eV screening cutoff): 18 min on 16 vCPUs (Intel Xeon).", "Our DFT code, DD-RSH-CAM single point (56 atoms, 9 k-points): 6.5 min on 32 vCPUs (Intel Xeon).", "Our DFT code, DD-RSH-CAM's screened stand-in single point with band energies (56 atoms, 9 k-points, bands at 1 k-point): 4.5 min on 32 vCPUs (Intel Xeon).", "Our DFT code, r²SCAN single point (56 atoms, 12 k-points): 13 s on 16 vCPUs (Intel Xeon).", "Our DFT code, HSE06 single point with band energies (56 atoms, 9 k-points, bands at 1 k-point): 5.0 min on 32 vCPUs (Intel Xeon).", "Our DFT code, r²SCAN single point with band energies (56 atoms, 24 k-points, bands at 4 k-points): 12 s on 16 vCPUs (AMD EPYC).", "Our DFT code, r²SCAN DFPT Γ-point phonons, permittivity and Born charges with their ground state (56 atoms, 12 k-points, further k-points of its own for the field's response): 3.5 min on 16 vCPUs (AMD EPYC).", "pydefect, finite-size charge corrections, 60 runs: 1 to 4 s each on 4 vCPUs, summing to 2.3 min.", "Its runs, timed or not, include those on the perfect crystal, and the semilocal search for the defect's structures."]}}